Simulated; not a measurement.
{"formula": "C22H38N2O6S2", "space_group": "P-1", "property": "relaxed structure and formation energy", "method": {"name": "r²SCAN+rVV10", "program": "dft", "known_error": "On molecular and organic crystals with hydrogen in our tests, none with a Hubbard U, it put 14 formation energies 0.1 eV per atom below their measured enthalpies, and made volumes 5% too small, on average. Its competing phases and elements may have used any of our builds. Put on one zero, their energies agreed within 0.13 meV per atom in nine of ten, but about one magnetic run in fifty ended in another state."}, "notes": ["The hull is built from a list of measured and predicted phases of these elements, in the same method. Most of those were relaxed by a learned potential and then loosely by DFT, which in a few left the potential's cell as it was.", "The formation energy leaves out zero-point energy, which matters with so much hydrogen, and in our tests those of compounds rich in N–H bonds lay 0.06 to 0.19 eV per atom below their measured enthalpies.", "The cohesive energy is relative to free atoms, and not to free molecules.", "An organic compound can lie far above the hull and still keep, since its bonds change only over high barriers.", "The groups are judged by their atoms' distances, and leave out bonds to metals.", "A label such as C1 counts that element's sites, in the structure's order.", "The formation energy is relative to graphite, H₂ molecules, O₂ molecules, N₂ molecules and orthorhombic S₈.", "Our list of phases has no other structure of this formula, so none was compared.", "In a crystal of molecules, the gap in r²SCAN+rVV10 was typically 35 to 45% narrower than by G₀W₀ in our tests."], "values": {"formation_energy_eV_per_atom": -0.309, "energy_above_hull_meV_per_atom": 108, "cohesive_energy_eV_per_atom": 4.47, "band_gap_eV": 3.33, "gap_is_direct": false, "least_direct_gap_eV": 3.39, "density_g_per_cm3": 1.37, "volume_Å3_per_atom": 8.48, "magnetic_order": "none", "covalent_groups_of_non_metals_per_formula_unit": {"C10H6O6S2": 1, "C6H16N": 2}, "dimensions_of_bonding": 0, "is_polar": false, "nearest_neighbours_Å": {"H–N": 1.04, "C–H": 1.08, "C–C": 1.37, "O–S": 1.46}, "neighbours": {"C1, C6 and C7": "1 H at 1.08 Å and 2 C at 1.37 to 1.42 Å (C–C–C 120 to 121°)", "C2": "3 C (1 at 1.42 and 2 at 1.43 Å)", "C3": "2 C at 1.37 and 1.43 Å (121° apart) and 1 S at 1.78 Å", "C4, C5, C9 and C10": "3 H at 1.09 Å and 1 C at 1.52 Å", "C8 and C11": "1 H at 1.09 Å, 1 N at 1.51 Å and 2 C at 1.52 Å", "H1, H2, H3, H4, H5, H6, H7, H8, H9, H10, H11, H12, H13, H14, H15, H17 and H19": "1 C at 1.08 to 1.09 Å", "H16 and H18": "1 N at 1.04 Å, facing 1 O at 1.79 to 1.85 Å (N–H···O 160 to 175°)", "O1, O2 and O3": "1 S at 1.46 to 1.47 Å", "N": "2 H at 1.04 Å (106° apart) and 2 C at 1.51 Å (C–N–C 115°)", "S": "3 O (1 at 1.46 and 2 at 1.47 Å) and 1 C at 1.78 Å"}, "lowest_mixture_of_other_formulas": [{"formula": "CH4", "space_group": "I-43m", "share_of_atoms": 0.321, "formation_energy_eV_per_atom": -0.258, "structure_is_from": "the Materials Project"}, {"formula": "H2O", "space_group": "R-3", "share_of_atoms": 0.257, "formation_energy_eV_per_atom": -1.067, "structure_is_from": "the Materials Project"}, {"formula": "C", "share_of_atoms": 0.25}, {"formula": "(NH4)2S", "space_group": "Fm-3m", "share_of_atoms": 0.118, "formation_energy_eV_per_atom": -0.377, "structure_is_from": "OQMD"}, {"formula": "(NH4)2S5", "space_group": "P2_1/c", "share_of_atoms": 0.054, "formation_energy_eV_per_atom": -0.3, "structure_is_from": "the Materials Project"}], "energy_above_that_mixture_meV_per_atom": 108}, "structure": {"cell": {"a": 7.806, "b": 8.777, "c": 9.349, "alpha": 73.85, "beta": 87.59, "gamma": 74.75}, "sites": [["C", "2i", 0.0379, 0.2144, 0.2643], ["C", "2i", 0.0866, 0.9652, 0.5354], ["C", "2i", 0.1049, 0.8403, 0.6734], ["C", "2i", 0.1231, 0.8597, 0.1526], ["C", "2i", 0.1558, 0.5623, 0.2841], ["C", "2i", 0.207, 0.1458, 0.335], ["C", "2i", 0.2311, 0.0234, 0.4666], ["C", "2i", 0.2401, 0.7048, 0.2551], ["C", "2i", 0.3232, 0.2466, 0.9269], ["C", "2i", 0.3671, 0.3053, 0.6508], ["C", "2i", 0.4565, 0.2406, 0.8045], ["H", "2i", 0.0192, 0.3082, 0.1584], ["H", "2i", -0.0021, 0.897, 0.2058], ["H", "2i", 0.0284, 0.5934, 0.336], ["H", "2i", 0.0944, 0.8366, 0.0485], ["H", "2i", 0.1314, 0.539, 0.1788], ["H", "2i", 0.1841, 0.962, 0.1268], ["H", "2i", 0.2354, 0.1711, 0.9182], ["H", "2i", 0.2396, 0.4502, 0.3568], ["H", "2i", 0.2441, 0.3726, 0.9149], ["H", "2i", 0.2693, 0.7257, 0.3604], ["H", "2i", 0.2851, 0.4313, 0.6345], ["H", "2i", 0.3198, 0.1886, 0.2854], ["H", "2i", 0.2823, 0.2274, 0.6414], ["H", "2i", 0.3621, 0.9703, 0.5192], ["H", "2i", 0.39, 0.1978, 0.0366], ["H", "2i", 0.3902, 0.6664, 0.0751], ["H", "2i", 0.4617, 0.3036, 0.5616], ["H", "2i", 0.4781, 0.5355, 0.2346], ["H", "2i", 0.463, 0.8855, 0.1792], ["O", "2i", 0.2856, 0.642, 0.9119], ["O", "2i", 0.3588, 0.9022, 0.7984], ["O", "2i", 0.4372, 0.6803, 0.6777], ["N", "2i", 0.4169, 0.6588, 0.1849], ["S", "2i", 0.3127, 0.761, 0.7735]], "relaxed_in": "r²SCAN+rVV10", "before_relaxation": {"source": "a measured one from the Crystallography Open Database", "space_group": "P-1", "cell": {"a": 7.952, "b": 9.121, "c": 9.432, "alpha": 74.33, "beta": 88.6, "gamma": 74.74}, "sites": [["C", "2i", 0.0351, 0.2105, 0.2719], ["C", "2i", 0.085, 0.9656, 0.5357], ["C", "2i", 0.1044, 0.8419, 0.67], ["C", "2i", 0.132, 0.8506, 0.1613], ["C", "2i", 0.1682, 0.562, 0.2747], ["C", "2i", 0.2021, 0.1413, 0.343], ["C", "2i", 0.2268, 0.0223, 0.4701], ["C", "2i", 0.2506, 0.6971, 0.2543], ["C", "2i", 0.324, 0.2559, 0.9271], ["C", "2i", 0.3692, 0.2977, 0.6581], ["C", "2i", 0.4561, 0.243, 0.8105], ["H", "2i", 0.0197, 0.2919, 0.1852], ["H", "2i", 0.0266, 0.8784, 0.2112], ["H", "2i", 0.0643, 0.5818, 0.3284], ["H", "2i", 0.104, 0.8377, 0.0677], ["H", "2i", 0.1388, 0.5527, 0.18], ["H", "2i", 0.1903, 0.9329, 0.1461], ["H", "2i", 0.2453, 0.1938, 0.9213], ["H", "2i", 0.249, 0.4657, 0.3287], ["H", "2i", 0.2596, 0.3644, 0.9114], ["H", "2i", 0.2742, 0.7097, 0.3512], ["H", "2i", 0.2964, 0.4036, 0.6415], ["H", "2i", 0.2965, 0.1774, 0.3026], ["H", "2i", 0.2992, 0.2291, 0.6495], ["H", "2i", 0.3383, 0.9773, 0.5148], ["H", "2i", 0.3832, 0.2178, 0.0227], ["H", "2i", 0.3967, 0.6694, 0.0849], ["H", "2i", 0.4568, 0.2952, 0.5863], ["H", "2i", 0.4761, 0.556, 0.2216], ["H", "2i", 0.4767, 0.8676, 0.1709], ["O", "2i", 0.2834, 0.6464, 0.9046], ["O", "2i", 0.3674, 0.8856, 0.7937], ["O", "2i", 0.4244, 0.6752, 0.674], ["N", "2i", 0.4207, 0.6582, 0.1806], ["S", "2i", 0.3115, 0.7566, 0.768]]}}, "measured": ["Measured at an unlisted temperature: a = 7.952 Å, b = 9.121 Å, c = 9.432 Å, α = 74.33°, β = 88.60° and γ = 74.74° (Jin, Acta Crystallographica E, 2011; COD 2232397). The relaxed volume is 6.5% smaller. In the measured cell, the relaxed fractional coordinates put every atom but H within 0.17 Å of its measured place, and every H within 0.30 Å. A measured place of H is often rough, above all where it was found with X-rays, which hardly see H and put it too near the atom that it is bonded to."], "notes_on_the_results": {"notes": ["DFT reaches this structure both by itself and after a learned potential has taken the relaxation's first steps. No distortion of lower symmetry was looked for, except any that an order of spins or orbitals brings, so the crystal may be unstable against one.", "Its volume ends 7% smaller than in the measured structure from which it began. The calculation leaves out thermal and zero-point expansion.", "The strongest bonds, judged by their lengths, form separate C₁₀H₆O₆S₂ and C₆H₁₆N groups, and the shortest contact between those is H–O at 1.79 Å. Between atoms other than H it is O–N at 2.83 Å.", "No moments survive from a start with parallel spins.", "The band gap is indirect, from the zone-boundary point k = (0, 0.5, 0.5) to the zone-boundary point k = (0.5, 0.5, 0). The least direct gap lies at the zone-boundary point k = (0.5, 0.5, 0.5). Here k is in the reciprocal axes of the conventional cell."]}, "run_times": {"relaxation_and_ground_state": ["The learned potential PET-MAD, first guess at the structure, which DFT may not use (70 atoms): 46 s on 4 vCPUs (AMD EPYC).", "r²SCAN+rVV10 single point, 2 runs (70 atoms, 18 k-points, spin-polarised): 11 to 12 s each on 16 vCPUs (AMD EPYC).", "r²SCAN+rVV10 relaxation, 3 runs (70 atoms): from 22 s (12 k-points, 10 steps) to 40 s (18 k-points, 13 steps) on 16 vCPUs (AMD EPYC), summing to 88 s.", "r²SCAN+rVV10 single point with band energies, 2 runs (70 atoms, 18 k-points): 18 s (bands at 78 k-points) and 24 s (bands at 52 k-points) on 16 vCPUs (AMD EPYC).", "Together these used 44 vCPU-minutes."]}}